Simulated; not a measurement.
{"formula": "BiSnSbO6", "space_group": "P-31c", "property": "point defect", "of": {"defect": "Mn on Sn's site"}, "method": {"name": "HSE06 supercell at one k-point, with the atoms held where r²SCAN left them after a search in PBEsol, and corrected for its size", "program": "VASP 6.6.1, with our DFT code for the band gap and the permittivities, and pydefect 0.10.1 for the correction", "known_error": "Twelve levels of V to Ni in five semiconductors, none an oxide or halide, lay 0.2 eV too near the valence band on average and up to 0.75."}, "notes": ["Charges from +3 to −3 were calculated, in a supercell of 72 atoms whose images lie 9.9 Å apart. There, at one mean-value k-point, away from Γ, VASP relaxed 40 defect structures with PBEsol, and then, with r²SCAN, the best at each charge that the defect held. A relaxation stops, often at its first step in the second functional, once it is predicted to gain under 4 meV more in the first or 8 meV in the second, and that gain is counted. One that runs out of steps may have up to 50 meV left. The size correction (after Kumagai and Oba) uses a static permittivity of 23 to 24 by axis.", "Where Mn has a partly filled d or f shell, its levels are less sure, since its structures and spins come from semilocal functionals, and a hybrid too can misplace such a shell.", "Only the nearest neighbours are listed, so longer bonds may be left out.", "In such a compound of Bi, HSE06's gap may be too wide as well as too narrow, and the levels' depths err with it.", "The remaining notes are on the crystal's structure and ground state.", "With spin–orbit coupling a gap in r²SCAN is usually too narrow, so it needn't be nearer the real one than the gap without."], "values": {"host_band_gap_eV": 3.44, "stable_charges": [0, -1, -2], "transition_levels": [{"charges": "0/-1", "above_valence_band_eV": 1.51, "below_conduction_band_eV": 1.93}, {"charges": "-1/-2", "above_valence_band_eV": 2.31, "below_conduction_band_eV": 1.14}]}, "structure": {"cell": {"a": 5.359, "c": 9.925}, "sites": [["Bi", "2b", 0, 0, 0], ["Sn", "2c", "1/3", "2/3", 0.25], ["Sb", "2d", "2/3", "1/3", 0.25], ["O", "12i", 0.0104, 0.3699, 0.6395]], "relaxed_in": "r²SCAN", "starting_structure": "a calculated one from the Alexandria database"}, "ground_state": {"method": "r²SCAN", "program": "our DFT code", "energy_above_hull_meV_per_atom": 29, "magnetic_order": "none"}, "notes_on_the_results": {"notes": ["VASP then ran HSE06 on five of the defect's structures and on the perfect cell, with the atoms held. Those are the states that were stable in r²SCAN or might become so, with any other spin that lay lowest in PBEsol but that neither of the two could hold, and the hybrid hasn't tested any other charge. The valence-band top is the perfect cell's highest level, moved by r²SCAN's step from its k-point to the true top, and the gap of 3.4 eV is HSE06's by our DFT code. These values leave out spin–orbit coupling, which narrows the ground state's gap by 0.38 eV.", "As the Fermi level rises through the gap, the defect's charge goes from 0 to −1, then −2. (0/−1) lies 1.51 eV above the valence-band top and 1.93 eV below the conduction-band bottom. (−1/−2) lies 2.31 eV above the valence-band top and 1.14 eV below the conduction-band bottom. No positive state was found to be stable in the gap.", "Counting from the valence-band top, the study from r²SCAN's energies, in the same gap, has (0/−1) at 2.10 eV; (−1/−2) at 2.67 eV.", "At a charge of 0, with three unpaired electrons and 95% of the atoms' spin on one Mn, it has 6 O at 1.92 Å, where Sn had 6 O at 2.07 Å. At a charge of −1, with four unpaired electrons and 95% of the atoms' spin on one Mn, it has 6 O at 1.94 to 2.16 Å, where Sn had 6 O at 2.07 Å. At a charge of −2, with five unpaired electrons and 96% of the atoms' spin on one Mn, it has 6 O at 2.15 Å, where Sn had 6 O at 2.07 Å.", "In HSE06 some of the charge is in a band at a charge of +3 and +1, so those are left out.", "The remaining notes are on the crystal's structure and ground state.", "Without spin–orbit coupling, a wide gap in r²SCAN of an oxide of Bi is typically within about 10% of the measured edge of absorption."]}, "run_times": {"this_property": ["Our DFT code, r²SCAN single point (18 atoms, 48 k-points): 13 s on 4 vCPUs (AMD EPYC).", "Our DFT code, HSE06 single point (18 atoms, 48 k-points): 42 s on 16 vCPUs (AMD EPYC).", "Our DFT code, r²SCAN single point with band energies (18 atoms, 75 k-points, bands at 4 k-points): 10 s on 4 vCPUs (AMD EPYC).", "Our DFT code, r²SCAN DFPT Γ-point phonons, permittivity and Born charges with their ground state (18 atoms, 48 k-points, further k-points of its own for the field's response): 47 s on 16 vCPUs (AMD EPYC).", "pydefect, finite-size charge corrections, 46 runs: 2 to 3 s each on 4 vCPUs, summing to 1.7 min.", "Its runs, timed or not, include those on the perfect crystal, and the semilocal search for the defect's structures."]}}